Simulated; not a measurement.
{"formula": "Eu3(SeO3)2Cl2", "space_group": "C2", "property": "refractive index and optical absorption", "method": {"name": "r²SCAN by independent particles, moved to HSE06's gap, without excitons, local fields, phonons or spin–orbit coupling", "program": "dft", "known_error": "We have no test on magnets, and in our tests on 54 other crystals with direct gaps over 1.2 eV, it missed the refractive index measured below the gap by 3% on average."}, "notes": ["The onsets share the error of HSE06's gap. In our tests on three rock-salt chalcogenides of divalent europium, HSE06's gap was 1 to 1.5 eV narrower than the measured one, and we have no test on its other compounds.", "Coordinates of k are in the reciprocal axes of the conventional cell.", "The remaining notes are on the crystal's structure and ground state.", "r²SCAN can make the volume of a compound of divalent Eu 5% too small.", "r²SCAN puts europium's filled 4f states too high, so the real gap may be much wider than r²SCAN's.", "r²SCAN can choose the wrong magnetic order, or give one to a crystal that really has none."], "caution": "Some of these results are doubtful; see the notes after them.", "values": {"refractive_index_at_long_wavelengths": 1.93, "electronic_permittivity": 3.73, "refractive_index_at_589_nm": 2.07, "refractive_index_at_589_nm_by_polarisation": {"at 11° from c": 2.02, "along b": 2.06, "at 17° from a": 2.14}, "birefringence_at_long_wavelengths": 0.11, "birefringence_at_589_nm": 0.117, "abbe_number": null, "onset_of_direct_absorption_at_1_per_μm_eV": 2.52, "onset_above_band_gap_eV": 0.04, "onset_of_direct_absorption_at_10_per_μm_eV": 2.66, "direct_absorption_at_589_nm_per_μm": 0, "efficiency_of_an_ideal_solar_cell_0.5_μm_thick_by_direct_absorption_percent": 11.9}, "structure": {"cell": {"a": 13.138, "b": 5.539, "c": 6.598, "beta": 96.22}, "sites": [["Eu", "2a", 0, 0, 0], ["Eu", "4c", 0.213, 0.5462, 0.2158], ["Se", "4c", 0.0953, 0.545, 0.7314], ["Cl", "4c", 0.1597, 0.0578, 0.3751], ["O", "4c", 0.0268, 0.5983, 0.227], ["O", "4c", 0.1312, 0.3008, 0.8838], ["O", "4c", 0.1533, 0.7692, 0.8871]], "relaxed_in": "r²SCAN", "starting_structure": "a guess, made by putting other elements into another crystal's structure, and relaxing or resizing it with learned potentials"}, "ground_state": {"method": "r²SCAN", "program": "dft", "energy_above_hull_meV_per_atom": 54, "magnetic_order": "ferromagnetic", "kind_of_order_is_decided_in_this_method": false}, "notes_on_the_results": {"notes": ["Every transition is moved up by 1.97 eV, which makes the least direct gap 2.51 eV, as in HSE06. The band gap in HSE06 is 2.48 eV, and without phonons nothing is absorbed between the two.", "The transition across r²SCAN's least direct gap, at a point near k = (1, 0.29, −0.5), is weak: its Kane energy 2|p|²/m is 0.04 eV, as a mean over polarisations. That is summed over the 3 transitions within about 0.03 eV of the lowest. No transition at that point up to 3.0 eV higher has a mean Kane energy of 1 eV.", "The polarisations' onsets lie close together: their spread, from where one reaches 1 per μm to where all do, is 0.06 eV.", "Up to 10 eV, the mean ε₂, smoothed by 0.1 eV, has 5 peaks, of which the lowest in energy and the most prominent are 2.7 at 2.8 eV, 1.5 at 3.5 eV, 0.80 at 5.2 eV and 3.5 at 8.3 eV.", "The mean index rises by 0.3981 from 656 to 486 nm, for an Abbe number of 2.7, which doesn't count, since the crystal absorbs at or near those wavelengths.", "Sunlight (AM1.5G) offers 6.4 mA/cm² above the band gap of 2.48 eV, of which a film 500 nm thick on a mirror, with no reflection at its front, absorbs 5.9. With only the radiative loss of a perfect absorber with that gap, a film's efficiency would be 11.9%. That is as uncertain as the absorption near the edge.", "The shift exceeds the gap that it corrects, so the strength of the absorption near the edge is uncertain. Where that absorption is strong, the index is uncertain too, even at long wavelengths. In a magnet one shift for all transitions is crude, and those within an ion's own shell, which colour many such crystals, are missing. Local fields, which are strong in a molecule or a molecular ion, would lower the index most along its bonds, and can halve the birefringence. r²SCAN misplaces the f levels of Eu, so the transitions from or to them are unreliable.", "The remaining notes are on the crystal's structure and ground state.", "Going by its formulas, the lowest mixture of competing phases holds more trivalent Eu than the crystal does. r²SCAN binds that ion too weakly, and so puts the crystal too low against that mixture.", "The magnetic order is undecided, since the lowest states are too close to rank with confidence.", "The gap depends on the order: in r²SCAN and on the same k-points, another state, with opposed spins and no net moment, has a gap that is 0.07 eV wider."]}, "run_times": {"this_property": ["HSE06 single point with band energies (13 atoms, 36 k-points, bands at 4 k-points, spin-polarised): 83 s on 16 vCPUs (Intel Xeon).", "r²SCAN single point with independent-particle optics (13 atoms, 320 k-points, 160-point k-mesh for the optics, 161 bands, k·p interpolation between the k-points, spin-polarised): 2.2 min on 16 vCPUs (Intel Xeon).", "r²SCAN single point with independent-particle optics (13 atoms, 320 k-points, 1 k-point for the optics, 55 empty bands, spin-polarised): 2.9 min on 16 vCPUs (Intel Xeon).", "Together these used 1.7 vCPU-hours."]}}